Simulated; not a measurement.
{"formula": "LaBi3O4Cl4", "space_group": "Amm2", "property": "relaxed structure and formation energy", "method": {"name": "r²SCAN", "program": "dft", "known_error": "On oxides and halides in our tests, it missed measured formation enthalpies by 0.07 eV per atom and volumes by 1% on average. Its competing phases and elements may have used any of our builds. Put on one zero, their energies agreed within 0.13 meV per atom in nine of ten, but about one magnetic run in fifty ended in another state."}, "notes": ["A learned potential took the relaxation's first steps, and DFT finished it. No distortion of lower symmetry was looked for, except any that an order of spins or orbitals brings, so the crystal may be unstable against one.", "The values with spin–orbit coupling rest on a further run, with no atom moved. All the others leave it out. In our tests on four compounds of Pb, formation energies lay 0.12 eV per atom below measured enthalpies on average without the coupling, and 0.03 below with it.", "The hull is built from a list of measured and predicted phases of these elements, in the same method. Most of those were relaxed by a learned potential and then loosely by DFT, which in a few left the potential's cell as it was.", "Without spin–orbit coupling, which lowers free atoms of Tl, Pb, Bi and Po, the cohesive energy is too high.", "A label such as Bi1 counts that element's sites, in the structure's order.", "With spin–orbit coupling a gap in r²SCAN is usually too narrow, so it needn't be nearer the real one than the gap without."], "structure": {"cell": {"a": 3.96, "b": 7.894, "c": 14.75}, "sites": [["La", "2a", 0, 0, 0], ["Bi", "2a", 0, 0, 0.4808], ["Bi", "4e", 0.5, 0.244, 0.8206], ["O", "2b", 0.5, 0, 0.402], ["O", "2b", 0.5, 0, 0.9033], ["O", "4d", 0, 0.2422, 0.4016], ["Cl", "2a", 0, 0, 0.2208], ["Cl", "2a", 0, 0, 0.7275], ["Cl", "4e", 0.5, 0.244, 0.0776]], "relaxed_in": "r²SCAN", "before_relaxation": {"source": "a calculated one, made by putting other elements into a structure from the Materials Project or the Crystallography Open Database and relaxing it with the learned potential PET-OMat", "space_group": "Amm2", "cell": {"a": 3.974, "b": 7.93, "c": 15.069}, "sites": [["La", "2a", 0, 0, 0], ["Bi", "2a", 0, 0, 0.4835], ["Bi", "4e", 0.5, 0.2447, 0.8234], ["O", "2b", 0.5, 0, 0.4045], ["O", "2b", 0.5, 0, 0.9065], ["O", "4d", 0, 0.2434, 0.4045], ["Cl", "2a", 0, 0, 0.2244], ["Cl", "2a", 0, 0, 0.7313], ["Cl", "4e", 0.5, 0.2433, 0.0784]]}}, "values": {"formation_energy_eV_per_atom": -1.945, "energy_above_hull_meV_per_atom": 5, "cohesive_energy_eV_per_atom": 4.22, "band_gap_eV": 3.09, "gap_is_direct": false, "least_direct_gap_eV": 3.14, "density_g_per_cm3": 7.0, "volume_Å3_per_atom": 19.21, "magnetic_order": "none", "formation_energy_with_spin_orbit_eV_per_atom": -1.827, "band_gap_with_spin_orbit_eV": 2.66, "least_direct_gap_with_spin_orbit_eV": 2.71, "dimensions_of_bonding": 3, "is_polar": true, "nearest_neighbours_Å": {"Bi–O": 2.24, "La–O": 2.44, "La–Cl": 2.99, "Bi–Cl": 3.08}, "neighbours": {"La": "4 O (2 at 2.44 and 2 at 2.50 Å) and 5 Cl (4 at 2.99 and 1 at 3.26 Å)", "Bi1": "4 O (2 at 2.24 and 2 at 2.30 Å) and 5 Cl (4 at 3.17 and 1 at 3.64 Å) [1 more Cl at 3.83 Å]", "Bi2": "4 O (1 at 2.28, 2 at 2.32 and 1 at 2.35 Å) and 4 Cl (2 at 3.08 and 2 at 3.19 Å) [1 more Cl at 3.58 Å]", "O1": "4 Bi (2 at 2.30 and 2 at 2.35 Å)", "O2": "2 Bi at 2.28 Å and 2 La at 2.44 Å", "O3": "3 Bi (1 at 2.24 and 2 at 2.32 Å) and 1 La at 2.50 Å", "Cl1": "4 Bi at 3.19 Å and 1 La at 3.26 Å", "Cl2": "5 Bi (4 at 3.08 and 1 at 3.64 Å)", "Cl3": "2 La at 2.99 Å and 2 Bi at 3.17 Å"}, "shortest_distances_of_other_pairs_Å": {"Bi–Bi": 3.69, "La–Bi": 3.83, "La–La": 3.96}, "lowest_mixture_of_other_formulas": [{"formula": "La3Bi5O8Cl8", "space_group": "C2", "share_of_atoms": 0.667, "formation_energy_eV_per_atom": -2.218, "structure_is_from": "our own calculations"}, {"formula": "BiOCl", "space_group": "P4/nmm", "share_of_atoms": 0.333, "formation_energy_eV_per_atom": -1.415, "structure_is_from": "the Materials Project"}], "energy_above_that_mixture_meV_per_atom": 5}, "notes_on_the_results": {"notes": ["Through its 4 O and 5 Cl, La shares faces with 2 La and 2 Bi, edges with 4 Bi, and corners with 8 Bi. Through its 4 O and 5 Cl, Bi1 shares faces with 2 La and 2 Bi, edges with 4 Bi, and corners with 4 La and 4 Bi. Through its 4 O and 4 Cl, Bi2 shares faces with 4 Bi, edges with 2 La and 2 Bi, and corners with 2 La and 6 Bi.", "The formation energy is relative to double hcp La, rhombohedral Bi, O₂ molecules and Cl₂ molecules.", "Another structure of this formula, one from our own calculations in space group I4mm, lies 2 meV per atom below the crystal, which counts as a tie, and has nearly the same volume.", "No moments survive from a start with parallel spins.", "The band gap is indirect, from the zone-boundary point k = (0.5, 0, 1) to the zone-boundary point k = (0, 0, 1). The least direct gap lies at the zone-boundary point k = (0, 0, 1). Here k is in the reciprocal axes of the conventional cell.", "Without spin–orbit coupling, a wide gap in r²SCAN of an oxide of Bi is typically within about 10% of the measured edge of absorption."]}, "run_times": {"relaxation_and_ground_state": ["The learned potential PET-MAD, first guess at the structure, which DFT may not use (12 atoms): 12 s on 4 vCPUs (Intel Xeon).", "r²SCAN single point, 2 runs (12 atoms): 8 s (32 k-points) and 17 s (54 k-points, spin-polarised) on 4 vCPUs (AMD EPYC).", "r²SCAN relaxation (12 atoms, 54 k-points, 7 steps): 33 s on 4 vCPUs (Intel Xeon).", "r²SCAN relaxation (12 atoms, 168 k-points, 2 steps): 9 s on 16 vCPUs (AMD EPYC).", "r²SCAN single point with band energies, 2 runs (12 atoms, 54 k-points): 14 s (bands at 18 k-points) and 23 s (bands at 63 k-points) on 4 vCPUs (Intel Xeon).", "r²SCAN+SOC single point with band energies, 2 runs (12 atoms, 32 k-points): 10 s (bands at 9 k-points) and 14 s (with a search for the band edges over many further k-points) on 16 vCPUs (AMD EPYC).", "Together these used 16 vCPU-minutes."]}}